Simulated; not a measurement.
{"series": "The close-packed steps (A and B in turn) on Co(0001)", "what_changes": "the terraces' width", "about": "These values are gathered from the members' own records, and the series may have further members that aren't given here. A pair of members is compared in the methods that have both. The methods disagree on it if two put it in opposite orders, each by more than any stated margin, and it's otherwise too close to tell if one is within that margin. Signs are counted likewise. A percentage is null where the mean size is within the margin. Agreement between methods doesn't show that they're right.", "quantities": [{"quantity": "the step's energy, in meV/Å", "methods_and_checks": ["Single points in VASP on PBEsol's structures, each stretched to the method's own bulk lattice, at 0 K and with no reconstruction. The slabs are about 18 Å thick, with 0.3 eV of smearing. The method missed our check against 13 measured step energies: r²SCAN+rVV10 was within 20% on Cu, Ag, Pt and Pb, but far off on TiN(111) and Nb(110). Its dipoles were 28% and 76% under two measured ones. For cobalt, r²SCAN+rVV10 may be unreliable. Unlike PBEsol, RPBE and the LDA, it puts the fcc crystal below the hcp one in our runs, and its energies of steps on fcc Co(100) are 53 to 71% above PBEsol's."], "members": [{"member": "4.3 Å, on (01-14)", "r²SCAN+rVV10": 185.4, "PBEsol": 193.8, "RPBE": 153.0, "LDA": 208.0}, {"member": "6.4 Å, on (01-16)", "r²SCAN+rVV10": 190.3, "PBEsol": 193.9, "RPBE": 154.8, "LDA": 207.4}, {"member": "8.5 Å, on (01-18)", "r²SCAN+rVV10": 191.1, "PBEsol": 193.4, "RPBE": 155.1, "LDA": 207.0}, {"member": "10.6 Å, on (0 1 -1 10)", "r²SCAN+rVV10": 195.7, "PBEsol": 195.0, "RPBE": 155.9, "LDA": 207.6}], "agreement": {"margin": 3.0, "all methods": {"on_each_member's_sign": {"agree": 4, "disagree": 0}, "on_each_pair's_order": {"agree": 0, "disagree": 0, "too_close_to_tell": 6}}, "PBEsol against r²SCAN+rVV10": {"on_each_member's_sign": {"agree": 4, "disagree": 0}, "on_each_pair's_order": {"agree": 0, "disagree": 0, "too_close_to_tell": 6}, "mean_difference": 3.4, "mean_absolute_difference_as_percent_of_the_mean_size": 2.0, "mean_absolute_difference_in_changes_between_members_as_percent_of_their_mean_size": 90.2}, "RPBE against r²SCAN+rVV10": {"on_each_member's_sign": {"agree": 4, "disagree": 0}, "on_each_pair's_order": {"agree": 0, "disagree": 0, "too_close_to_tell": 6}, "mean_difference": -35.9, "mean_absolute_difference_as_percent_of_the_mean_size": 18.8, "mean_absolute_difference_in_changes_between_members_as_percent_of_their_mean_size": 71.6}, "LDA against r²SCAN+rVV10": {"on_each_member's_sign": {"agree": 4, "disagree": 0}, "on_each_pair's_order": {"agree": 0, "disagree": 0, "too_close_to_tell": 6}, "mean_difference": 16.9, "mean_absolute_difference_as_percent_of_the_mean_size": 8.9, "mean_absolute_difference_in_changes_between_members_as_percent_of_their_mean_size": 105.0}}}, {"quantity": "the step's dipole, in debye for each period", "methods_and_checks": ["Single points in VASP on PBEsol's structures, each stretched to the method's own bulk lattice, at 0 K and with no reconstruction. The slabs are about 18 Å thick, with 0.3 eV of smearing. The method missed our check against 13 measured step energies: r²SCAN+rVV10 was within 20% on Cu, Ag, Pt and Pb, but far off on TiN(111) and Nb(110). Its dipoles were 28% and 76% under two measured ones. For cobalt, r²SCAN+rVV10 may be unreliable. Unlike PBEsol, RPBE and the LDA, it puts the fcc crystal below the hcp one in our runs, and its energies of steps on fcc Co(100) are 53 to 71% above PBEsol's."], "members": [{"member": "4.3 Å, on (01-14)", "r²SCAN+rVV10": 0.171, "PBEsol": 0.162, "RPBE": 0.153, "LDA": 0.155}, {"member": "6.4 Å, on (01-16)", "r²SCAN+rVV10": 0.197, "PBEsol": 0.19, "RPBE": 0.178, "LDA": 0.176}, {"member": "8.5 Å, on (01-18)", "r²SCAN+rVV10": 0.21, "PBEsol": 0.193, "RPBE": 0.182, "LDA": 0.18}, {"member": "10.6 Å, on (0 1 -1 10)", "r²SCAN+rVV10": 0.216, "PBEsol": 0.191, "RPBE": 0.179, "LDA": 0.179}], "agreement": {"margin": 0.02, "all methods": {"on_each_member's_sign": {"agree": 4, "disagree": 0}, "on_each_pair's_order": {"agree": 3, "disagree": 0, "too_close_to_tell": 3}}, "PBEsol against r²SCAN+rVV10": {"on_each_member's_sign": {"agree": 4, "disagree": 0}, "on_each_pair's_order": {"agree": 3, "disagree": 0, "too_close_to_tell": 3}, "mean_difference": -0.0145, "mean_absolute_difference_as_percent_of_the_mean_size": 7.3, "mean_absolute_difference_in_changes_between_members_as_percent_of_their_mean_size": 41.9}, "RPBE against r²SCAN+rVV10": {"on_each_member's_sign": {"agree": 4, "disagree": 0}, "on_each_pair's_order": {"agree": 3, "disagree": 0, "too_close_to_tell": 3}, "mean_difference": -0.0255, "mean_absolute_difference_as_percent_of_the_mean_size": 12.8, "mean_absolute_difference_in_changes_between_members_as_percent_of_their_mean_size": 44.6}, "LDA against r²SCAN+rVV10": {"on_each_member's_sign": {"agree": 4, "disagree": 0}, "on_each_pair's_order": {"agree": 3, "disagree": 0, "too_close_to_tell": 3}, "mean_difference": -0.026, "mean_absolute_difference_as_percent_of_the_mean_size": 13.1, "mean_absolute_difference_in_changes_between_members_as_percent_of_their_mean_size": 48.6}}}]}